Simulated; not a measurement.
{"formula": "La4Se5S", "space_group": "Immm", "property": "band gap", "method": {"name": "HSE06, without phonons or spin–orbit coupling, but for the values that name the coupling", "program": "dft", "known_error": "In our tests on 150 semiconductors to which it gave 1 to 4 eV, HSE06 missed the measured gap by 0.3 eV on average, and was up to about 1 eV too narrow in ionic ones."}, "notes": ["HSE06's band edges were sought on its k-mesh, at points where the ground state's bands lie at or near their edges, and where its own levels pointed to a narrower gap. So a place that symmetry doesn't fix is usually taken from those bands, and is only rough.", "Coordinates of k are in the reciprocal axes of the conventional cell."], "structure": {"cell": {"a": 4.348, "b": 8.082, "c": 17.725}, "sites": [["La", "4g", 0, 0.252, 0], ["La", "4i", 0, 0, 0.2894], ["Se", "2b", 0, 0.5, 0.5], ["Se", "8l", 0, 0.2596, 0.1653], ["S", "2c", 0.5, 0.5, 0]], "relaxed_in": "r²SCAN+rVV10", "starting_structure": "a calculated one from the Alexandria database"}, "values": {"band_gap_eV": 1.31, "gap_type": "indirect", "valence_top_at": "near k = (0.22, 0, 0)", "conduction_bottom_at": "zone-boundary point k = (0, 0, 1)", "least_direct_gap_eV": 1.42, "least_direct_gap_at": "Γ", "band_gap_with_spin_orbit_eV": 1.27}, "ground_state": {"method": "r²SCAN+rVV10", "program": "dft", "energy_above_hull_meV_per_atom": 116, "band_gap_eV": 0.95, "magnetic_order": "none"}, "notes_on_the_results": {"notes": ["The gap with spin–orbit coupling is HSE06's, less the 0.04 eV that the coupling takes from the gap in r²SCAN on this structure."]}, "run_times": {"this_property": ["HSE06 single point with band energies (10 atoms, 48 k-points, bands at 5 k-points): 24 s on 16 vCPUs (AMD EPYC).", "r²SCAN single point, 2 runs (10 atoms): 11 s (36 k-points) and 11 s (135 k-points) on 4 vCPUs (AMD EPYC).", "r²SCAN single point with band energies (10 atoms, 80 k-points, bands at 78 k-points): 13 s on 16 vCPUs (AMD EPYC).", "r²SCAN single point with band energies, 2 runs (10 atoms, 80 k-points): 14 s (bands at 11 k-points) and 16 s (bands at 22 k-points) on 4 vCPUs (AMD EPYC).", "r²SCAN+SOC single point with band energies (10 atoms, 48 k-points, with a search for the band edges over many further k-points): 20 s on 16 vCPUs (AMD EPYC).", "Together these used 19 vCPU-minutes.", "Of these, the runs added for a study of the band edges with spin–orbit coupling (methods run: r²SCAN, r²SCAN+SOC) used 12 vCPU-minutes.", "A calculation may also rest on runs that weren't added for it."]}}